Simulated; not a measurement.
{"formula": "CeFe4P12", "space_group": "Im-3", "property": "the elastic constants, and the bulk, shear and Young's moduli", "method": {"name": "small strains, starting from the crystal as relaxed in optB88-vdW", "program": "VASP 6.6.1", "run_in": "optB88-vdW", "as_run": ["VASP strained the relaxed crystal, in optB88-vdW."], "in_general": "The cell is strained slightly along each independent direction, its atoms are relaxed, and the elastic constants are read from the stresses, in the ground state's own method and magnetic order. The moduli are Hill's means for a dense polycrystal at 0 K. They say how a perfect crystal gives at first, and nothing of when it yields or breaks. Our DFT code, VASP or ABINIT gives the forces and stresses, and our own scripts fit the constants to them. Outside our DFT code they also relax the atoms, and they correct VASP's stress for its cutoff."}, "notes": ["VASP strained the relaxed crystal, in optB88-vdW."], "values": {"bulk_modulus_in_GPa": 153, "shear_modulus_in_GPa": 130, "Young's_modulus_in_GPa": 304}, "structure": {"cell": {"a": 7.829}, "sites": [["Ce", "2a", 0, 0, 0], ["Fe", "8c", 0.25, 0.25, 0.25], ["P", "24g", 0, 0.1511, 0.3504]], "relaxed_in": "optB88-vdW", "starting_structure": "a calculated one from the Materials Project"}, "notes_on_the_results": {"notes": ["Elastic constants in GPa (atoms relaxed under strains of about 1%): C₁₁ = 339, C₁₂ = 59.4, C₄₄ = 124.", "A polycrystal, by Hill's mean: bulk modulus 153 GPa, shear modulus 130 GPa, Young's modulus 304 GPa, Poisson's ratio 0.17."]}, "run_times": {"this_calculation": ["The learned potential PET-OMat, finite-difference Hessian to precondition DFT's relaxation, 2 runs (17 atoms): 9 s each on 4 vCPUs (Intel Xeon).", "VASP, optB88-vdW relaxation in a fixed cell for the elastic constants, 2 runs (17 atoms, 9×9×9 k-mesh, 3 steps): 44 to 78 min each on 32 vCPUs.", "Together these used 65 vCPU-hours."]}}